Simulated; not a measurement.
{"formula": "Sc2Ti2SbAs", "space_group": "I4mm", "property": "a calculation that gave no result", "of": {"calculation": "a slab", "settings": {"faces": 3, "most_electrons": 2100, "hybrid_electrons": 1200, "states": true, "thickness": 12, "hybrid": false}, "face": "(1 0 3)", "cut": "2 of 2"}, "method": {"name": "a slab, for the crystal as relaxed in r²SCAN", "program": "dft"}, "notes": ["The remaining notes are on the crystal's structure and ground state.", "r²SCAN can give a metal moments that are too large, or that the real one lacks, and can choose the wrong order."], "caution": "Some of these results are doubtful; see the notes after them.", "structure": {"cell": {"a": 3.936, "c": 15.083}, "sites": [["Sc", "2a", 0, 0, 0], ["Sc", "2a", 0, 0, 0.3526], ["Ti", "4b", 0, 0.5, 0.1659], ["Sb", "2a", 0, 0, 0.8053], ["As", "2a", 0, 0, 0.5385]], "relaxed_in": "r²SCAN", "starting_structure": "a calculated one from the Open Quantum Materials Database"}, "ground_state": {"method": "r²SCAN", "program": "dft", "energy_above_hull_meV_per_atom": 33, "magnetic_order": "antiferromagnetic"}, "notes_on_the_results": {"notes": ["Those differ slightly, which adds to the error of any difference between the runs, and can by itself fail a check.", "The slab of (1 0 3) gave no values. A run needed more time or memory than it was given.", "The remaining notes are on the crystal's structure and ground state.", "In its magnetic order, a distortion shifts atoms by up to 0.03 Å, which is averaged out in the structure that is given."]}, "run_times": {"this_calculation": ["The learned potential PET-OMat, first guess at the structure, which DFT may not use (24 atoms): 11 s on 4 vCPUs (AMD EPYC).", "The learned potential PET-OMat, screening and relaxations of candidate slabs, 3 runs (at most 96 atoms): from 75 s (1 face) to 3.4 min (10 faces) on 16 vCPUs, summing to 6.9 min.", "r²SCAN relaxation in a fixed cell, 2 runs (48 atoms, 25 k-points, spin-polarised, cell with vacuum): 2.7 min (4 steps) and 12 min (7 steps) on 16 vCPUs.", "r²SCAN single point, 7 runs (spin-polarised): from 4.2 min (48 atoms, 49 k-points, cell with vacuum) to 14 min (48 atoms, 42 k-points, cell with vacuum) on 16 vCPUs, summing to 56 min.", "r²SCAN relaxation in a fixed cell (48 atoms, 25 k-points, spin-polarised, cell with vacuum, 10 steps): 2.3 h on 16 vCPUs (Intel Xeon).", "r²SCAN relaxation in a fixed cell (48 atoms, 20 k-points, spin-polarised, cell with vacuum, 6 steps): 3.8 h on 32 vCPUs (Intel Xeon).", "r²SCAN relaxation in a fixed cell, with its SCF unconverged (48 atoms, 20 k-points, spin-polarised, cell with vacuum, 3 steps): 1.9 h on 16 vCPUs (Intel Xeon).", "r²SCAN relaxation in a fixed cell, unfinished (96 atoms, 10 k-points, spin-polarised, cell with vacuum): 5.0 h on 32 vCPUs (Intel Xeon).", "Together these used 369 vCPU-hours."]}}